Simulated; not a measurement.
{"formula": "LiMgPtAl", "space_group": "F-43m", "property": "plasma frequency and Fermi velocity", "method": {"name": "r²SCAN", "program": "The DFT code and BoltzTraP2 26.3.1", "known_error": "In our tests on 28 metals, its plasma frequencies missed the measured ones by 13% in the median and were mostly too high, most of all in the magnets Fe and FeSn, at 1.7 and 2.6 times the measured."}, "notes": ["BoltzTraP2 interpolated the bands from 120 irreducible k-points. The sums over the Fermi surface are at 300 K, without spin–orbit coupling. The plasma frequency is Drude's, unscreened. All electrons are taken to have one mean free path λ, which isn't calculated. Correlations that make electrons heavier are left out."], "values": {"plasma_frequency_eV": 7.65, "rms_fermi_velocity_1e5_m_per_s": 10.4, "resistivity_times_mean_free_path_1e-16_ohm_m2": 8.94}, "structure": {"cell": {"a": 6.198}, "sites": [["Li", "4a", 0, 0, 0], ["Mg", "4c", 0.25, 0.25, 0.25], ["Pt", "4b", 0.5, 0.5, 0.5], ["Al", "4d", 0.75, 0.75, 0.75]], "relaxed_in": "r²SCAN", "starting_structure": "a calculated one from the Open Quantum Materials Database"}, "ground_state": {"method": "r²SCAN", "program": "dft", "energy_above_hull_meV_per_atom": 0, "magnetic_order": "none"}, "notes_on_the_results": {"notes": ["On their own k-mesh, these sums have 0.31 states per eV and atom at the Fermi level."]}, "run_times": {"this_property": ["r²SCAN single point with band energies, 3 runs (4 atoms, 9×9×9 k-mesh): from 6 s (bands at 56 k-points) to 10 s (bands at 320 k-points) on 4 vCPUs (Intel Xeon), summing to 24 s.", "BoltzTraP2, band interpolation and Boltzmann transport, 2 runs (4 atoms, 3 bands): 7 s (56 irreducible k-points) and 8 s (120 irreducible k-points) on 4 vCPUs (Intel Xeon).", "Together these used 2.6 vCPU-minutes."]}}